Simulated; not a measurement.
{"formula": "Mg2ZnO3", "space_group": "Cmc2_1", "property": "point defect", "of": {"defect": "O vacancy", "site": ["O", "4a", 0, 0.3329, 0.8865]}, "method": {"name": "DD-RSH-CAM supercell at one k-point, with the atoms held where r²SCAN left them after a search in PBEsol, and corrected for its size", "program": "VASP 6.6.1, with our DFT code for the band gap and the permittivities, and pydefect 0.10.1 for the correction", "known_error": "Seven anion vacancies' levels were 0.2 eV from measured ones on average."}, "notes": ["In our tests on nine oxides of Zn, Cd or main-group metals, DD-RSH-CAM's gap was always wider than the measured one, by 0.7 eV on average. So this gap may be too wide, and levels may lie nearer one edge or both than is given.", "The remaining notes are on the crystal's structure and ground state.", "The gap in r²SCAN is typically 20 to 30% too narrow, by our tests."], "caution": "Some of these results are doubtful; see the notes after them.", "structure": {"cell": {"a": 9.781, "b": 5.645, "c": 5.131}, "sites": [["Mg", "8b", 0.1663, 0.168, 0], ["Zn", "4a", 0, 0.3324, 0.4979], ["O", "4a", 0, 0.3329, 0.8865], ["O", "8b", 0.1677, 0.1648, 0.3856]], "relaxed_in": "r²SCAN", "starting_structure": "a calculated one from the Alexandria database"}, "values": {"host_band_gap_eV": 6.29, "stable_charges": [2, 1, 0], "further_charges_may_be_stable": true, "transition_levels": [{"charges": "+2/+1", "above_valence_band_eV": 3.52, "below_conduction_band_eV": 2.78}, {"charges": "+1/0", "above_valence_band_eV": 3.93, "below_conduction_band_eV": 2.36}]}, "ground_state": {"method": "r²SCAN", "program": "our DFT code", "energy_above_hull_meV_per_atom": 72, "magnetic_order": "none"}, "notes_on_the_results": {"notes": ["Charges from +2 to 0 were calculated, in a supercell of 72 atoms whose images lie 9.8 Å apart. There, at one mean-value k-point, away from Γ, VASP relaxed seven defect structures with PBEsol, and then, with r²SCAN, the best at each charge that the defect held. A relaxation stops, often at its first step in the second functional, once it is predicted to gain under 4 meV more in the first or 8 meV in the second, and that gain is counted. One that runs out of steps may have up to 50 meV left. The size correction (after Kumagai and Oba) uses a static permittivity of 6.1 to 7.3 by axis. Of two sites it is on the one that is lowest at a charge of +2, by 0.18 eV in PBEsol. Its other charges were started only there, and on another site its levels may differ.", "VASP then ran DD-RSH-CAM on three of the defect's structures and on the perfect cell, with the atoms held. Those are the states that were stable in r²SCAN or might become so, and the hybrid hasn't tested any other charge. The valence-band top is the perfect cell's highest level, moved by r²SCAN's step from its k-point to the true top, and the gap of 6.3 eV is DD-RSH-CAM's by our DFT code. DD-RSH-CAM's share of exact exchange falls from 100% at short range to 32% at long range, which is the inverse of the crystal's electronic permittivity, and is half way between at 0.3 Å.", "As the Fermi level rises through the gap, the defect's charge goes from +2 to +1, then 0. (+2/+1) lies 3.52 eV above the valence-band top and 2.78 eV below the conduction-band bottom. (+1/0) lies 3.93 eV above the valence-band top and 2.36 eV below the conduction-band bottom. No negative state was found to be stable in the gap.", "Counting from the valence-band top, the study from r²SCAN's energies, in HSE06's gap of 4.3 eV, has (+2/+1) at 2.00 eV; (+1/0) at 2.27 eV. That puts (+2/+1) 2.30 eV and (+1/0) 2.03 eV below HSE06's conduction-band bottom.", "At a charge of +2, its 2 nearest Mg (at first 1.96 Å away) move about 0.35 Å outwards, and its 2 nearest Zn (at first 1.98 Å away) move about 0.45 Å outwards. At a charge of +1, with one unpaired electron and 65% of the atoms' spin on two Zn and six O, its 2 nearest Mg (at first 1.96 Å away) move about 0.1 Å outwards, and its 2 nearest Zn (at first 1.98 Å away) move about 0.1 Å outwards. At a charge of 0, its 2 nearest Mg (at first 1.96 Å away) move by under 0.05 Å on average, and its 2 nearest Zn (at first 1.98 Å away) move about 0.25 Å inwards.", "No run was made at a negative charge, since the search stops where PBEsol shows no level of the defect's own for more electrons, so such a state isn't ruled out.", "The remaining notes are on the crystal's structure and ground state.", "Another structure of this formula, one from the Materials Project in space group P-3m1, lies 38 meV per atom below the crystal."]}, "run_times": {"this_property": ["Our DFT code, r²SCAN DFPT permittivity and Born charges with their ground state (12 atoms, 72 k-points, further k-points of its own for the field's response): 10 s on 16 vCPUs (AMD EPYC).", "Our DFT code, RPA@r²SCAN dielectric matrix at one q-point with its ground state (12 atoms, 4 k-points, 1,272 empty bands, 150 eV screening cutoff): 18 s on 16 vCPUs (AMD EPYC).", "Our DFT code, DD-RSH-CAM single point (12 atoms, 36 k-points): 23 s on 16 vCPUs (AMD EPYC).", "Our DFT code, r²SCAN single point (12 atoms, 72 k-points): 8 s on 4 vCPUs (AMD EPYC).", "Our DFT code, HSE06 single point (12 atoms, 36 k-points): 18 s on 16 vCPUs (AMD EPYC).", "Our DFT code, r²SCAN single point with band energies (12 atoms, 150 k-points, bands at 4 k-points): 12 s on 4 vCPUs (AMD EPYC).", "Our DFT code, r²SCAN DFPT Γ-point phonons, permittivity and Born charges with their ground state (12 atoms, 72 k-points, further k-points of its own for the field's response): 24 s on 16 vCPUs (AMD EPYC).", "pydefect, finite-size charge corrections, 9 runs: 2 to 3 s each on 4 vCPUs (AMD EPYC), summing to 21 s.", "Its runs, timed or not, include those on the perfect crystal, and the semilocal search for the defect's structures."]}}